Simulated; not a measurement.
{"series": "Capture at the levels of C_O–P_Si in α-quartz SiO₂", "what_changes": "the charge", "about": "These values are gathered from the members' own records, and the series may have further members that aren't given here. A pair of members is compared in the methods that have both. The methods disagree on it if two put it in opposite orders, each by more than any stated margin, and it's otherwise too close to tell if one is within that margin. Signs are counted likewise. A percentage is null where the mean size is within the margin. Agreement between methods doesn't show that they're right.", "quantities": [{"quantity": "the level above the valence band, in eV", "methods_and_checks": ["DFT, in supercells of 120 to 224 sites, with the screened hybrid HSE06, r²SCAN with 1/ε∞ of exact exchange (DD-r²SCAN), the middle-range hybrid HISS and plain r²SCAN. Each has its own band edges and its own curves, along the line between the two charges' minima. A small v is a vacancy. HSE06's levels passed their lab check, missing 55 measured ones, mostly in Si, Ge and GaN, by 0.13 eV on average (10% of the gap), while HISS's and r²SCAN's failed it. HSE06's differences within a host missed by 0.14 eV, nearly their own mean size, its only three in oxides were about 0.4 eV too shallow, and no gate oxide or silicon nitride was checked."], "members": [{"member": "(+3/+2)", "note": "+2 is never the stable charge. Its own record has further notes.", "HSE06": 1.4, "DD-r²SCAN": 2.97, "HISS": 1.95, "r²SCAN": 0.47}, {"member": "(+1/0)", "note": "Its own record has further notes.", "HSE06": 3.24, "DD-r²SCAN": 5.08, "HISS": 4.03, "r²SCAN": 2.37}, {"member": "(0/-1)", "note": "Its own record has further notes.", "HSE06": 5.06, "DD-r²SCAN": 6.99, "HISS": 5.92, "r²SCAN": 4.2}], "agreement": {"margin": 0.03, "all methods": {"on_each_member's_sign": {"disagree": 0}, "on_each_pair's_order": {"disagree": 0}}, "DD-r²SCAN against HSE06": {"on_each_member's_sign": {"disagree": 0}, "on_each_pair's_order": {"disagree": 0}, "mean_difference": 1.78, "mean_absolute_difference_as_percent_of_the_mean_size": 55.1, "mean_absolute_difference_in_changes_between_members_as_percent_of_their_mean_size": 9.8}, "HISS against HSE06": {"on_each_member's_sign": {"disagree": 0}, "on_each_pair's_order": {"disagree": 0}, "mean_difference": 0.733, "mean_absolute_difference_as_percent_of_the_mean_size": 22.7, "mean_absolute_difference_in_changes_between_members_as_percent_of_their_mean_size": 8.5}, "r²SCAN against HSE06": {"on_each_member's_sign": {"disagree": 0}, "on_each_pair's_order": {"disagree": 0}, "mean_difference": -0.887, "mean_absolute_difference_as_percent_of_the_mean_size": 27.4, "mean_absolute_difference_in_changes_between_members_as_percent_of_their_mean_size": 1.9}}}, {"quantity": "the mean of the two charges' relaxation energies, in eV", "methods_and_checks": ["DFT, in supercells of 120 to 224 sites, with the screened hybrid HSE06, r²SCAN with 1/ε∞ of exact exchange (DD-r²SCAN), the middle-range hybrid HISS and plain r²SCAN. Each has its own band edges and its own curves, along the line between the two charges' minima. A small v is a vacancy. These missed their lab check: 20 in HSE06, mostly in GaN, were too large by 0.17 eV on average (53% of their mean), as an offset and not a factor, though changes within a host were good to 28%."], "members": [{"member": "(+3/+2)", "note": "+2 is never the stable charge. Its own record has further notes.", "HSE06": 2.32, "DD-r²SCAN": 2.54, "HISS": 2.48, "r²SCAN": 2.19}, {"member": "(+1/0)", "note": "Its own record has further notes.", "HSE06": 1.35, "DD-r²SCAN": 1.39, "HISS": 1.4, "r²SCAN": 1.3}, {"member": "(0/-1)", "note": "Its own record has further notes.", "HSE06": 1.24, "DD-r²SCAN": 1.28, "HISS": 1.28, "r²SCAN": 1.21}], "agreement": {"margin": 0.03, "all methods": {"on_each_member's_sign": {"disagree": 0}, "on_each_pair's_order": {"disagree": 0}}, "DD-r²SCAN against HSE06": {"on_each_member's_sign": {"disagree": 0}, "on_each_pair's_order": {"disagree": 0}, "mean_difference": 0.1, "mean_absolute_difference_as_percent_of_the_mean_size": 6.1, "mean_absolute_difference_in_changes_between_members_as_percent_of_their_mean_size": 16.7}, "HISS against HSE06": {"on_each_member's_sign": {"disagree": 0}, "on_each_pair's_order": {"disagree": 0}, "mean_difference": 0.0833, "mean_absolute_difference_as_percent_of_the_mean_size": 5.1, "mean_absolute_difference_in_changes_between_members_as_percent_of_their_mean_size": 11.1}, "r²SCAN against HSE06": {"on_each_member's_sign": {"disagree": 0}, "on_each_pair's_order": {"disagree": 0}, "mean_difference": -0.07, "mean_absolute_difference_as_percent_of_the_mean_size": 4.3, "mean_absolute_difference_in_changes_between_members_as_percent_of_their_mean_size": 9.3}}}, {"quantity": "the classical barrier to capturing an electron, in eV, where the level is in the gap and the curves give one under 2.5", "methods_and_checks": ["DFT, in supercells of 120 to 224 sites, with the screened hybrid HSE06, r²SCAN with 1/ε∞ of exact exchange (DD-r²SCAN), the middle-range hybrid HISS and plain r²SCAN. Each has its own band edges and its own curves, along the line between the two charges' minima. A small v is a vacancy. These missed their lab check: half of 16 in HSE06 were 0.12 to 2.3 eV where the measured activation energy is under 0.09, so a high one doesn't show that the real capture is slow."], "members": [{"member": "(+3/+2)", "note": "+2 is never the stable charge. Its own record has further notes. HSE06's is not found, as the level stops moving."}, {"member": "(+1/0)", "note": "Its own record has further notes. HSE06's, HISS's and r²SCAN's rest on an extended curve."}, {"member": "(0/-1)", "note": "Its own record has further notes."}]}, {"quantity": "the classical barrier to capturing a hole, in eV, where the level is in the gap and the curves give one under 2.5", "methods_and_checks": ["DFT, in supercells of 120 to 224 sites, with the screened hybrid HSE06, r²SCAN with 1/ε∞ of exact exchange (DD-r²SCAN), the middle-range hybrid HISS and plain r²SCAN. Each has its own band edges and its own curves, along the line between the two charges' minima. A small v is a vacancy. These missed their lab check: half of 16 in HSE06 were 0.12 to 2.3 eV where the measured activation energy is under 0.09, so a high one doesn't show that the real capture is slow."], "members": [{"member": "(+3/+2)", "note": "+2 is never the stable charge. Its own record has further notes.", "HSE06": 0.06, "HISS": 0.0}, {"member": "(+1/0)", "note": "Its own record has further notes."}, {"member": "(0/-1)", "note": "Its own record has further notes. HSE06's is over 2.5. r²SCAN's rests on an extended curve."}]}]}